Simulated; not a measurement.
{"formula": "InBF4", "space_group": "Pnma", "property": "surface energy and band edges", "of": {"face": "(1 0 0)", "termination": "InF, with 2 F at 0.93 Å beneath it as cut"}, "method": {"name": "r²SCAN on a slab", "program": "dft"}, "notes": ["The cut breaks 24.5 In–F (2.84 to 3.15 Å) bonds per nm², for the two new faces together.", "The slab is bare and stoichiometric. A learned potential (PET-OMat) chose its cut and starting positions, from which r²SCAN relaxed it.", "The remaining notes are on the crystal's structure and ground state.", "The gap of a halide in r²SCAN is typically 25 to 35% too narrow, by our tests."], "caution": "Some of these results are doubtful; see the notes after them.", "values": {"surface_energy_J_per_m2": null, "ionisation_energy_eV": null, "electron_affinity_eV": null}, "structure": {"cell": {"a": 9.054, "b": 5.606, "c": 7.282}, "sites": [["In", "4c", 0.184, 0.25, 0.1697], ["B", "4c", 0.0694, 0.25, 0.6844], ["F", "4c", 0.1858, 0.25, 0.557], ["F", "4c", 0.4333, 0.25, 0.9038], ["F", "8d", 0.0821, 0.0458, 0.7967]], "relaxed_in": "r²SCAN", "starting_structure": "a measured one from the Crystallography Open Database", "slab": {"atoms": 48, "thickness_A": 18.1, "surface_cell": {"a": 5.61, "b": 7.28, "gamma": 90.0}}}, "ground_state": {"method": "r²SCAN", "program": "dft", "energy_above_hull_meV_per_atom": 0, "magnetic_order": "none"}, "notes_on_the_results": {"notes": ["More than 3.5 Å below the face, neighbouring atoms move 0.8 Å against each other as the slab relaxes, so it may no longer be a piece of this crystal. So its figures are unreliable, and none is given as a value."], "on_the_method": {"known_error": "None applies, since it gives no value."}}, "run_times": {"this_property": ["The learned potential PET-OMat, first guess at the structure, which DFT may not use (24 atoms): 8 s on 4 vCPUs (Intel Xeon).", "The learned potential PET-OMat, screening and relaxations of candidate slabs, 5 runs: from 2.1 min (at most 128 atoms, 1 face) to 10 min (at most 128 atoms, 12 faces) on 16 vCPUs (AMD EPYC), summing to 24 min.", "r²SCAN relaxation in a fixed cell, 6 runs (cell with vacuum): from 26 s (48 atoms, 6 k-points, 8 steps) to 46 s (48 atoms, 6 k-points, 10 steps) on 16 vCPUs (AMD EPYC), summing to 3.3 min.", "r²SCAN single point, 6 runs (cell with vacuum): from 13 s (48 atoms, 12 k-points) to 20 s (48 atoms, 8 k-points) on 16 vCPUs (AMD EPYC), summing to 95 s.", "r²SCAN single point, 5 runs: from 11 s (24 atoms, 36 k-points) to 25 s (48 atoms, 6 k-points, cell with vacuum) on 4 vCPUs (AMD EPYC), summing to 89 s.", "r²SCAN single point with band energies, 2 runs (72 atoms, 12 k-points, cell with vacuum): 35 s (bands at 22 k-points) and 41 s (bands at 18 k-points) on 16 vCPUs (AMD EPYC).", "r²SCAN single point with band energies, 2 runs (24 atoms, bands at 1 k-point): 8 s (18 k-points) and 15 s (24 k-points) on 4 vCPUs (AMD EPYC).", "HSE06 single point with band energies (24 atoms, 18 k-points, bands at 4 k-points): 16 s on 16 vCPUs (AMD EPYC).", "HSE06 single point, 2 runs (48 atoms, 6 k-points, cell with vacuum): 54 to 56 s each on 16 vCPUs (AMD EPYC).", "Together these used 8.6 vCPU-hours.", "These runs were for 4 cuts of its faces together."]}}